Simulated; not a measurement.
{"formula": "Mg4Rh2Ag3", "space_group": "P-3m1", "property": "relaxed structure and formation energy", "method": {"name": "r²SCAN", "program": "dft", "known_error": "On alloys and other crystals with few anions or none in our tests, it missed measured formation enthalpies by 0.05 eV per atom and volumes by 1.5% on average. Its competing phases and elements may have used any of our builds. Put on one zero, their energies agreed within 0.13 meV per atom in nine of ten, but about one magnetic run in fifty ended in another state."}, "notes": ["A learned potential took the relaxation's first steps, and DFT finished it. No distortion of lower symmetry was looked for, except any that an order of spins or orbitals brings, so the crystal may be unstable against one.", "The hull is built from a list of measured and predicted phases of these elements, in the same method. Most of those were relaxed by a learned potential and then loosely by DFT, which in a few left the potential's cell as it was.", "In our tests the cohesive energies of 22 transition metals missed by 0.4 eV per atom on average, and a compound carries its elements' errors in proportion.", "The states at the Fermi level are averaged over about 0.1 eV.", "A label such as Mg1 counts that element's sites, in the structure's order.", "The formation energy is relative to hcp Mg, fcc Rh and fcc Ag.", "Our list of phases has no other structure of this formula, so none was compared."], "structure": {"cell": {"a": 4.464, "c": 8.491}, "sites": [["Mg", "2c", 0, 0, 0.321], ["Mg", "2d", "1/3", "2/3", 0.1125], ["Rh", "2d", "1/3", "2/3", 0.7862], ["Ag", "1a", 0, 0, 0], ["Ag", "2d", "1/3", "2/3", 0.4401]], "relaxed_in": "r²SCAN", "before_relaxation": {"source": "a calculated one from the Alexandria database", "space_group": "P-3m1", "cell": {"a": 4.515, "c": 8.54}, "sites": [["Mg", "2c", 0, 0, 0.3213], ["Mg", "2d", "1/3", "2/3", 0.1124], ["Rh", "2d", "1/3", "2/3", 0.7866], ["Ag", "1a", 0, 0, 0], ["Ag", "2d", "1/3", "2/3", 0.4393]]}}, "values": {"formation_energy_eV_per_atom": -0.287, "energy_above_hull_meV_per_atom": 57, "cohesive_energy_eV_per_atom": 3.21, "band_gap_eV": 0.0, "states_at_fermi_level_per_eV_per_atom": 0.3, "unenhanced_sommerfeld_coefficient_mJ_per_K2_per_mol_of_atoms": 0.7, "density_g_per_cm3": 7.1, "volume_Å3_per_atom": 16.28, "magnetic_order": "none", "dimensions_of_bonding": 3, "is_polar": false, "nearest_neighbours_Å": {"Mg–Rh": 2.72, "Mg–Ag": 2.73}, "neighbours": {"Mg1": "7 Ag (1 at 2.73, 3 at 2.77 and 3 at 3.28 Å), 3 Rh at 2.73 Å and 4 Mg (1 at 3.04 and 3 at 3.13 Å)", "Mg2": "4 Rh (3 at 2.72 and 1 at 2.77 Å), 4 Ag (3 at 2.75 and 1 at 2.78 Å) and 6 Mg (3 at 3.13 and 3 at 3.21 Å)", "Rh": "7 Mg (3 at 2.72, 3 at 2.73 and 1 at 2.77 Å) and 7 Ag (1 at 2.94, 3 at 3.15 and 3 at 3.21 Å)", "Ag1": "8 Mg (2 at 2.73 and 6 at 2.75 Å) and 6 Rh at 3.15 Å", "Ag2": "7 Mg (3 at 2.77, 1 at 2.78 and 3 at 3.28 Å), 3 Ag at 2.77 Å and 4 Rh (1 at 2.94 and 3 at 3.21 Å)"}, "lowest_mixture_of_other_formulas": [{"formula": "Mg2RhAg", "space_group": "P4/mmm", "share_of_atoms": 0.444, "formation_energy_eV_per_atom": -0.382, "structure_is_from": "OQMD"}, {"formula": "Mg3Rh2Ag", "space_group": "Cmmm", "share_of_atoms": 0.333, "formation_energy_eV_per_atom": -0.437, "structure_is_from": "Alexandria"}, {"formula": "MgAg3", "space_group": "Cmcm", "share_of_atoms": 0.222, "formation_energy_eV_per_atom": -0.13, "structure_is_by_analogy": true}], "energy_above_that_mixture_meV_per_atom": 57}, "notes_on_the_results": {"notes": ["No lower state came from starting with parallel spins."]}, "run_times": {"relaxation_and_ground_state": ["The learned potential PET-MAD, first guess at the structure, which DFT may not use (9 atoms): 18 s on 4 vCPUs (AMD EPYC).", "r²SCAN single point, 5 runs (9 atoms): from 7 s (243 k-points, light settings) to 17 s (726 k-points) on 4 vCPUs (AMD EPYC), summing to 57 s.", "r²SCAN relaxation (9 atoms, 375 k-points, 5 steps): 10 s on 16 vCPUs (AMD EPYC).", "r²SCAN single point with band energies (9 atoms, 375 k-points, bands at 208 k-points): 11 s on 16 vCPUs (AMD EPYC).", "Together these used 11 vCPU-minutes."]}}